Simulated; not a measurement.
{"material": "amorphous Al₅₄Y₂₄Si₂₂ oxide", "family": "amorphous high-κ oxides", "design": {"base": "Al", "second": "Si", "second_percent": 22, "third": "Y", "third_percent": 24, "fourth": null, "fourth_percent": 0, "nitrogen": 0}, "nominal_atomic_percent": {"Al": 20.69, "O": 61.69, "Si": 8.43, "Y": 9.2}, "method": "One cell of this glass, which learned potentials quenched from the melt and DFT then relaxed. One cell's values scatter about the glass's. Springs kept the hot anions from pairing. So fast a quench leaves more disorder than a real glass has, and the composition may really crystallise or unmix. VASP then calculated the cells in r²SCAN+rVV10 at one k-point, without spin. A learned potential proposes how the ions follow a strain or a field, and directions in which it slides are pinned. That can leave one cell's modulus a fifth too high. The moduli are Voigt's averages, an upper bound. Neighbours are counted within 1.32 times the cation's usual distance to its three nearest anions, and their means are over the cations. The mean bond length averages each kind of bond's median. The formation energy is from the elements' crystals and molecules, with no correction. The electrons' responses are plain r²SCAN's. The spectrum is of independent electrons on a finer mesh, with the empty bands raised by HSE06's shift. Tauc's line is fitted where α is 30,000 to 200,000 per cm, and no gap is given where it ends well below the cells' lowest transitions. The index is at 633 nm, from ε∞ in a finite field, with that spectrum's dispersion.", "check_against_measurements": {"summary": "Against measurements on dense films and bulk glasses of oxides and oxynitrides, this method's mean error, and its root-mean-square error in a change, were: density 1% low and 5% (45 cases); Young's modulus 18% low and 21% (29 cases); index 1% high and 3% (34 cases); dielectric constant κ 3% low and 37% (76 cases); Tauc gap 13% low and 23% (31 cases, and 1 with no value). Over amorphous materials of all sorts, they were 1% high and 2% for 50 bond lengths, and 1% high and 13% for 53 coordination numbers. No formation energy or thermal conductivity was compared.", "properties": {"density": {"bar": "met", "least_change_taken_as_resolved": "12%"}, "Young's modulus": {"bar": "missed, with an error in a change of 21% (23% among films), against a bar of 11% and 64% for predicting no change", "least_change_taken_as_resolved": "26%"}, "refractive index": {"bar": "missed, with an error in a change of 4.1% among films, against a bar of 3.5% and 19% for predicting no change", "least_change_taken_as_resolved": "7%"}, "dielectric constant κ": {"bar": "missed, with an error in a change of 37% (45% among films), against a bar of 15% and 90% for predicting no change", "least_change_taken_as_resolved": "57%"}, "Tauc gap": {"bar": "missed, with an error in a change of 23%, against a bar of 9% and 39% for predicting no change", "least_change_taken_as_resolved": "26%"}, "mean bond length": {"bar": "missed, with an error in a change of 2.7% among films, against a bar of 2% and 22% for predicting no change", "least_change_taken_as_resolved": "4%"}, "mean coordination number": {"bar": "missed, with an error in a change of 13% (15% among films), against a bar of 10% and 69% for predicting no change", "least_change_taken_as_resolved": "17%"}}}, "atoms_in_the_cell": {"Al": 21, "O": 61, "Si": 8, "Y": 9}, "density_g_per_cm3": 3.629, "youngs_modulus_gpa": 118.36, "mean_coordination": 5.026, "mean_bond_length_angstrom": 1.942, "formation_energy_ev_per_atom": -3.317, "bulk_modulus_gpa": 95.292, "shear_modulus_gpa": 45.77, "failures": [], "structure_from_the_learned_potential": {"cubic_cell_side_angstrom": 10.576, "positions_angstrom": {"Al": [[9.753, 4.219, 6.614], [2.736, 7.458, 7.167], [4.372, 2.37, 4.836], [4.436, 3.311, 10.17], [3.011, 6.419, 0.425], [2.0, 0.732, 9.503], [5.861, 7.47, 5.784], [1.616, 8.554, 9.479], [3.752, 4.899, 5.496], [2.331, 8.813, 2.303], [7.966, 5.854, 2.452], [6.127, 6.699, 0.215], [4.511, 9.388, 0.141], [8.756, 0.982, 2.296], [7.129, 5.21, 5.287], [3.066, 2.779, 7.878], [0.595, 0.123, 4.096], [0.131, 6.902, 0.87], [3.33, 5.289, 8.596], [9.789, 9.433, 10.259], [0.451, 4.559, 9.341]], "O": [[0.63, 6.713, 3.154], [2.049, 3.181, 2.789], [7.598, 6.776, 5.804], [1.82, 7.837, 0.87], [2.382, 5.377, 4.486], [7.942, 9.911, 2.583], [10.436, 7.712, 9.733], [9.169, 0.789, 0.489], [4.607, 3.79, 8.309], [4.566, 7.549, 0.319], [4.38, 8.19, 6.859], [1.086, 5.472, 0.176], [7.674, 0.443, 5.705], [7.206, 7.983, 0.846], [9.759, 8.591, 1.32], [1.979, 4.097, 8.506], [3.351, 5.817, 6.941], [1.218, 1.682, 0.343], [1.47, 7.397, 5.817], [4.225, 1.151, 3.645], [6.052, 8.655, 4.505], [4.126, 3.165, 1.413], [1.665, 8.823, 7.618], [3.453, 1.944, 9.562], [9.434, 5.729, 1.529], [7.291, 1.777, 2.886], [9.748, 2.704, 1.887], [9.682, 0.95, 3.775], [8.338, 9.417, 9.333], [6.544, 5.507, 1.465], [1.414, 10.312, 2.615], [2.979, 9.828, 9.883], [5.685, 0.096, 0.818], [0.644, 10.13, 9.656], [6.223, 2.965, 10.407], [9.967, 3.19, 9.821], [3.785, 9.656, 1.833], [7.893, 4.11, 6.476], [9.945, 5.205, 8.05], [2.849, 7.986, 3.725], [1.809, 1.456, 7.814], [5.178, 0.163, 6.792], [10.116, 2.465, 6.729], [5.455, 9.545, 9.121], [3.993, 5.092, 10.219], [8.214, 7.435, 3.207], [0.109, 9.182, 4.8], [6.777, 8.602, 7.092], [5.404, 5.697, 5.463], [9.98, 4.243, 4.869], [10.494, 10.434, 6.9], [1.419, 1.163, 5.227], [6.004, 2.33, 5.532], [9.67, 8.062, 6.774], [6.945, 1.729, 7.966], [7.545, 4.576, 3.679], [4.443, 3.895, 3.799], [3.16, 5.603, 2.019], [6.813, 6.081, 9.249], [3.43, 3.157, 6.095], [2.636, 6.992, 9.026]], "Si": [[8.264, 8.455, 1.946], [6.477, 1.122, 6.541], [0.448, 8.87, 6.429], [1.8, 6.896, 4.259], [3.33, 4.138, 2.564], [10.238, 2.156, 0.433], [0.644, 1.264, 6.648], [5.385, 9.298, 7.55]], "Y": [[2.865, 1.212, 1.867], [6.242, 3.43, 2.051], [7.043, 0.502, 9.826], [5.642, 10.184, 3.029], [0.295, 4.528, 2.956], [6.818, 3.983, 8.507], [8.495, 7.383, 8.376], [8.437, 2.434, 4.794], [8.321, 8.845, 5.137]]}}, "structure_relaxed_by_dft": {"cubic_cell_side_angstrom": 10.552, "positions_angstrom": {"Al": [[9.74, 4.224, 6.593], [2.723, 7.439, 7.16], [4.336, 2.356, 4.817], [4.452, 3.308, 10.135], [2.987, 6.393, 0.422], [1.986, 0.741, 9.477], [5.848, 7.45, 5.772], [1.609, 8.544, 9.476], [3.735, 4.883, 5.464], [2.342, 8.776, 2.322], [7.948, 5.828, 2.448], [6.098, 6.674, 0.216], [4.508, 9.356, 0.158], [8.748, 0.973, 2.294], [7.107, 5.192, 5.277], [3.066, 2.772, 7.86], [0.634, 0.131, 4.068], [0.13, 6.89, 0.887], [3.336, 5.276, 8.566], [9.758, 9.428, 10.236], [0.448, 4.558, 9.32]], "O": [[0.611, 6.705, 3.132], [2.045, 3.129, 2.742], [7.58, 6.757, 5.798], [1.816, 7.823, 0.876], [2.331, 5.344, 4.489], [7.93, 9.89, 2.575], [10.418, 7.701, 9.714], [9.162, 0.777, 0.493], [4.613, 3.784, 8.284], [4.542, 7.522, 0.307], [4.362, 8.17, 6.837], [1.097, 5.465, 0.179], [7.64, 0.441, 5.67], [7.159, 7.978, 0.845], [9.733, 8.571, 1.316], [1.972, 4.095, 8.48], [3.346, 5.805, 6.915], [1.218, 1.689, 0.335], [1.434, 7.352, 5.838], [4.208, 1.157, 3.604], [6.049, 8.638, 4.496], [4.136, 3.156, 1.392], [1.679, 8.828, 7.605], [3.453, 1.943, 9.543], [9.407, 5.708, 1.509], [7.279, 1.758, 2.888], [9.716, 2.701, 1.884], [9.684, 0.939, 3.766], [8.299, 9.402, 9.322], [6.52, 5.49, 1.467], [1.453, 10.295, 2.589], [2.96, 9.833, 9.93], [5.612, 0.162, 0.818], [0.633, 10.117, 9.621], [6.24, 2.954, 10.379], [9.928, 3.188, 9.792], [3.826, 9.566, 1.868], [7.883, 4.094, 6.455], [9.907, 5.202, 8.04], [2.82, 7.955, 3.76], [1.807, 1.453, 7.802], [5.147, 0.169, 6.773], [10.1, 2.471, 6.716], [5.422, 9.526, 9.111], [3.983, 5.077, 10.194], [8.193, 7.409, 3.195], [0.154, 9.166, 4.788], [6.753, 8.586, 7.082], [5.383, 5.685, 5.436], [9.968, 4.246, 4.851], [10.452, 10.419, 6.887], [1.439, 1.158, 5.226], [5.973, 2.336, 5.509], [9.643, 8.052, 6.762], [6.933, 1.723, 7.942], [7.53, 4.553, 3.673], [4.406, 3.888, 3.793], [3.127, 5.581, 2.017], [6.797, 6.065, 9.231], [3.412, 3.147, 6.085], [2.627, 6.981, 9.004]], "Si": [[8.235, 8.433, 1.937], [6.449, 1.129, 6.515], [0.452, 8.856, 6.423], [1.757, 6.869, 4.272], [3.317, 4.104, 2.535], [10.212, 2.153, 0.43], [0.644, 1.266, 6.636], [5.359, 9.28, 7.538]], "Y": [[2.94, 1.167, 1.765], [6.24, 3.407, 2.051], [7.014, 0.526, 9.817], [5.656, 10.177, 3.046], [0.316, 4.506, 2.938], [6.854, 3.976, 8.496], [8.467, 7.376, 8.364], [8.434, 2.433, 4.774], [8.307, 8.834, 5.124]]}}, "run_times": ["melt and quench on the learned potential PET-MAD-S 1.6 (with VASP's single points, to correct its pressure), 6 runs (99 to 102 atoms): 6,634 to 8,161 s each on 4 vCPUs (AMD EPYC).", "r²SCAN+rVV10 relaxation in VASP, 6 runs (99 to 102 atoms): 194 to 888 s each on 16 vCPUs (AMD EPYC, Intel Xeon).", "r²SCAN response to a field in VASP, 4 runs (99 to 102 atoms): 1,050 to 1,844 s each on 16 vCPUs (AMD EPYC).", "r²SCAN+rVV10 force constants in VASP, 4 runs (99 to 102 atoms): 456 to 683 s each on 16 vCPUs (AMD EPYC, Intel Xeon).", "r²SCAN+rVV10 elastic constants in VASP, 6 runs (99 to 102 atoms): 777 to 1,169 s each on 16 vCPUs (AMD EPYC).", "HSE06 levels in VASP, 4 runs (99 to 102 atoms): 123 to 199 s each on 16 vCPUs (AMD EPYC, Intel Xeon).", "r²SCAN optical spectrum in VASP, 4 runs (99 to 102 atoms): 312 to 690 s each on 16 vCPUs (AMD EPYC).", "r²SCAN response to a field in VASP (again, by damped steps, as the Born charges had missed their sum rule) (102 atoms): 2,470 s on 16 vCPUs (AMD EPYC)."]}